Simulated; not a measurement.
{"formula": "CuAu4Zn2Al", "space_group": "R-3m", "property": "plasma frequency and Fermi velocity", "method": {"name": "r²SCAN", "program": "The DFT code and BoltzTraP2 26.3.1", "known_error": "In our tests on 28 metals, its plasma frequencies missed the measured ones by 13% in the median and were mostly too high, most of all in the magnets Fe and FeSn, at 1.7 and 2.6 times the measured."}, "notes": ["BoltzTraP2 interpolated the bands from 169 irreducible k-points. The sums over the Fermi surface are at 300 K, without spin–orbit coupling. The plasma frequency is Drude's, unscreened. All electrons are taken to have one mean free path λ, which isn't calculated. Correlations that make electrons heavier are left out."], "structure": {"cell": {"a": 4.43, "c": 21.767}, "sites": [["Cu", "3a", 0, 0, 0], ["Au", "6c", 0, 0, 0.1268], ["Au", "6c", 0, 0, 0.3771], ["Zn", "6c", 0, 0, 0.2543], ["Al", "3b", 0, 0, 0.5]], "relaxed_in": "r²SCAN", "starting_structure": "a calculated one from the Alexandria database"}, "values": {"plasma_frequency_eV": 8.46, "rms_fermi_velocity_1e5_m_per_s": 13.3, "resistivity_times_mean_free_path_1e-16_ohm_m2": 9.45, "lowest_plasma_frequency_eV": 7.88, "highest_plasma_frequency_eV": 8.74, "resistivity_times_mean_free_path_along_best_axis_1e-16_ohm_m2": 8.82, "resistivity_times_mean_free_path_along_worst_axis_1e-16_ohm_m2": 11.0}, "ground_state": {"method": "r²SCAN", "program": "dft", "energy_above_hull_meV_per_atom": 23, "magnetic_order": "none"}, "notes_on_the_results": {"notes": ["The plasma frequency is 8.74 eV in the ab plane and 7.88 along c, with a root mean square of 8.46. On their own k-mesh, these sums have 0.24 states per eV and atom at the Fermi level.", "The resistivity times λ is 8.82 × 10⁻¹⁶ Ω m² in the ab plane and 11.0 along c, with a harmonic mean of 9.45."]}, "run_times": {"this_property": ["r²SCAN single point with band energies, 2 runs (8 atoms, 392 k-points): 21 s (bands at 88 k-points) and 28 s (bands at 169 k-points) on 4 vCPUs (AMD EPYC).", "r²SCAN single point with band energies (8 atoms, 392 k-points, bands at 320 k-points): 13 s on 16 vCPUs (AMD EPYC).", "BoltzTraP2, band interpolation and Boltzmann transport, 2 runs (8 atoms, 5 bands): 12 s (169 irreducible k-points) and 13 s (88 irreducible k-points) on 4 vCPUs (AMD EPYC).", "Together these used 8.4 vCPU-minutes."]}}